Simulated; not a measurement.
{"formula": "Ba2MgGa", "space_group": "R3m", "property": "magnetic ground state among collinear orders", "method": {"name": "r²SCAN+rVV10", "program": "dft", "known_error": "On metals with no moment on V to Ni or in an f shell in our tests, it told rightly whether a magnet has a net moment or is an antiferromagnet in 4 of 7, gave moments to 7 of 18 that have no magnetic order, and made weak magnets' moments several times too large. Its competing phases and elements may have used any of our builds. Put on one zero, their energies agreed within 0.13 meV per atom in nine of ten, but about one magnetic run in fifty ended in another state."}, "notes": ["The moments are spins alone, and a site's is that within a sphere whose radius is about 0.4 of its atom's shortest bond.", "A label such as Ba1 counts that element's sites, in the structure's order."], "caution": "Some of these results are doubtful; see the notes after them.", "structure": {"cell": {"a": 4.913, "c": 24.535}, "sites": [["Ba", "3a", 0, 0, 0], ["Ba", "3a", 0, 0, 0.1759], ["Mg", "3a", 0, 0, 0.4213], ["Ga", "3a", 0, 0, 0.7578]], "relaxed_in": "r²SCAN+rVV10", "starting_structure": "a calculated one from the Alexandria database"}, "values": {"magnetic_order": "antiferromagnetic", "kind_of_order_is_decided_in_this_method": true, "net_moment_μB_per_formula_unit": 0.0, "site_moments_μB": {"Ba1": [0.07, -0.07], "Ba2": [0.04, -0.04], "Ga": [0.07, -0.07]}, "list_of_orders": [{"order": "parallel spins", "energy_meV_per_magnetic_atom": 0}, {"order": "parallel spins with another filling of the orbitals", "energy_meV_per_magnetic_atom": 6.5}]}, "ground_state": {"method": "r²SCAN+rVV10", "program": "dft", "energy_above_hull_meV_per_atom": 86}, "notes_on_the_results": {"notes": ["By their coarse meshes of k-points, the list's energies can be several meV off.", "The crystal lies 86 meV per atom above another structure of this formula, one from Alexandria in space group Cmcm.", "Spins are parallel out to 3.52 Å, and opposed in all of the Ba1–Ga pairs at 3.61 Å and in all of the Ba1–Ba2 pairs at 4.32 Å. The spins form (001) layers 2.1 to 3.9 Å apart, three up and three down. Only some starts reach its moments, and DFT often gives such a metal moments that the real one lacks, so this one's may not be real.", "This is the lowest state found from 13 collinear starts. The list's distances and energies, per Ba or Ga atom, are from rougher runs with fewer k-points, on one structure close to the final one. With the two compared states relaxed and with the full k-points, this state lies 6.7 meV per Ba or Ga atom below parallel spins. Most of the moment lies outside the spheres of the atoms that count as magnetic, so these energies aren't couplings between those atoms' spins."]}}